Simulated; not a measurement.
{"formula": "CrIr3", "space_group": "Pm-3m", "property": "relaxed structure and formation energy", "method": {"name": "r²SCAN", "program": "dft", "known_error": "On magnetic metals in our tests, it missed measured formation enthalpies by 0.08 eV per atom and volumes by 2% on average."}, "notes": ["A learned potential took the relaxation's first steps, and DFT finished it. No distortion of lower symmetry was looked for, except any that an order of spins or orbitals brings, so the crystal may be unstable against one.", "The values with spin–orbit coupling rest on a further run, with no atom moved and the spins started along c. All the others leave it out.", "The hull is built from a list of measured and predicted phases of these elements, in the same method. Most of those were relaxed by a learned potential and then loosely by DFT, which in a few left the potential's cell as it was.", "In our tests the cohesive energies of 22 transition metals missed by 0.4 eV per atom on average, and a compound carries its elements' errors in proportion.", "The states at the Fermi level are averaged over about 0.1 eV.", "The formation energy is relative to antiferromagnetic bcc Cr and fcc Ir.", "r²SCAN puts the magnetic metals Cr, Fe and Co too low in energy beside many of their compounds, so one that has been made can seem unstable, most of all where that element is among its competing phases. In our tests, the formation energies of CoSb, Co₂P, Zr₂Co, HfCo₂, FeGe, FeSi and Cr₃Si lay about 0.1 to 0.2 eV per atom above measured ones, but those of Pt's alloys with Cr or Fe (CrPt₃, FePt, FePt₃ and Fe₃Pt) lay about as far below.", "r²SCAN can give a metal moments that are too large, or that the real one lacks, and can choose the wrong order."], "values": {"formation_energy_eV_per_atom": -0.249, "energy_above_hull_meV_per_atom": 0, "cohesive_energy_eV_per_atom": 6.46, "band_gap_eV": 0.0, "states_at_fermi_level_per_eV_per_atom": 0.7, "unenhanced_sommerfeld_coefficient_mJ_per_K2_per_mol_of_atoms": 1.66, "density_g_per_cm3": 18.93, "volume_Å3_per_atom": 13.78, "magnetic_order": "ferromagnetic", "kind_of_order_is_decided_in_this_method": true, "net_moment_μB_per_formula_unit": 1.33, "formation_energy_with_spin_orbit_eV_per_atom": -0.252, "band_gap_with_spin_orbit_eV": 0.0, "states_at_fermi_level_with_spin_orbit_per_eV_per_atom": 0.72, "dimensions_of_bonding": 3, "is_polar": false, "nearest_neighbours_Å": {"Cr–Ir": 2.69}, "neighbours": {"Cr": "12 Ir at 2.69 Å [cuboctahedron]", "Ir": "4 Cr at 2.69 Å and 8 Ir at 2.69 Å [cuboctahedron]"}, "shortest_distances_of_other_pairs_Å": {"Cr–Cr": 3.81}, "lowest_mixture_of_other_formulas": [{"formula": "Cr3Ir7", "space_group": "C2/m", "share_of_atoms": 0.714, "formation_energy_eV_per_atom": -0.24, "structure_is_from": "Alexandria"}, {"formula": "CrIr7", "space_group": "Fm-3m", "share_of_atoms": 0.286, "formation_energy_eV_per_atom": -0.14, "structure_is_from": "Alexandria"}], "energy_above_that_mixture_meV_per_atom": -38}, "structure": {"cell": {"a": 3.806}, "sites": [["Cr", "1a", 0, 0, 0], ["Ir", "3c", 0, 0.5, 0.5]], "relaxed_in": "r²SCAN", "before_relaxation": {"source": "a calculated one from the Materials Project", "space_group": "Pm-3m", "cell": {"a": 3.814}, "sites": [["Cr", "1a", 0, 0, 0], ["Ir", "3c", 0, 0.5, 0.5]]}}, "notes_on_the_results": {"notes": ["Another structure of this formula, one from the Materials Project in space group P6_3/mmc, lies 42 meV per atom above the crystal.", "The relaxed crystal is itself among the listed phases, one from the Materials Project, and the Materials Project or the COD lists a sample in its space group."]}, "run_times": {"relaxation_and_ground_state": ["r²SCAN single point, 9 runs: from 3 s (4 atoms, 864 k-points, light settings) to 22 s (8 atoms, 432 k-points, spin-polarised, light settings) on 4 vCPUs, summing to 2.0 min.", "r²SCAN single point, 3 runs (spin-polarised): from 9 s (16 atoms, 256 k-points, light settings) to 16 s (8 atoms, 9×9×9 k-mesh) on 16 vCPUs (AMD EPYC), summing to 37 s.", "r²SCAN relaxation, 2 runs (spin-polarised, 4 steps): 23 s (4 atoms, 686 k-points) and 28 s (8 atoms, 7×7×7 k-mesh) on 4 vCPUs.", "r²SCAN relaxation, 2 runs (spin-polarised, 4 steps): 24 s (4 atoms, 4,000 k-points) and 27 s (8 atoms, 7×7×7 k-mesh) on 16 vCPUs (AMD EPYC).", "r²SCAN single point with band energies (4 atoms, 4,000 k-points, bands at 140 k-points, spin-polarised): 35 s on 4 vCPUs (AMD EPYC).", "r²SCAN single point with density of states (4 atoms, 2,916 k-points, spin-polarised): 30 s on 4 vCPUs (Intel Xeon).", "r²SCAN+SOC single point with density of states (4 atoms, 2,916 k-points): 67 s on 16 vCPUs (AMD EPYC).", "Together these used 57 vCPU-minutes."]}}